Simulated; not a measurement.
{"formula": "MnFeCrO4", "space_group": "P4_122", "property": "electric field gradients and quadrupole couplings", "method": {"name": "r²SCAN+U (U = 1.7 eV on Mn, 2.5 eV on Fe and 1 eV on Cr)", "program": "dft", "known_error": "In our tests on 74 crystals, none a known magnet or with a U, 83 quadrupole couplings lay typically 10% from the measured ones, but small ones can be far off, and in four salts with nearly degenerate d orbitals Fe's Mössbauer splittings were mostly 1.6 to 3 times too large."}, "notes": ["The gradients are for atoms at rest. Vzz is the tensor's principal value of largest size. A coupling is the size of eQVzz/h, for the isotope's tabulated quadrupole moment Q (Stone, IAEA, INDC(NDS)-0833, 2021). A site's number counts its element's sites in the structure's order.", "The gradients are those of the magnetic state, whose order, uneven filling of the orbitals or slight distortion can give a site a gradient or an asymmetry that the structure's symmetry forbids. Where it makes a site's atoms differ, the largest is given. An NQR line leaves out the hyperfine field of that order, which would split it.", "The remaining notes are on the crystal's structure and ground state.", "In our tests on oxides, the gap in r²SCAN with a U missed measured ones by 0.5 eV on average, and was about as often too wide as too narrow.", "r²SCAN+U can choose the wrong magnetic order, or give one to a crystal that really has none."], "caution": "Some of these results are doubtful; see the notes after them.", "values": {"sites": {"Mn": {"Vzz_1e21_V_per_m2": 0.118, "asymmetry": 0.75, "Vzz_axis": "at 70° to its shortest bond (to O)", "isotope": "55Mn", "quadrupole_coupling_size_MHz": 0.944, "highest_NQR_line_MHz": 0.26}, "Fe": {"Vzz_1e21_V_per_m2": -2.62, "asymmetry": 0.14}, "Cr": {"Vzz_1e21_V_per_m2": -0.93, "asymmetry": 0.36, "isotope": "53Cr", "quadrupole_coupling_size_MHz": 3.36, "highest_NQR_line_MHz": 1.71}, "O1": {"Vzz_1e21_V_per_m2": 0.79, "asymmetry": 0.96, "isotope": "17O", "quadrupole_coupling_size_MHz": 0.489, "highest_NQR_line_MHz": 0.13}, "O2": {"Vzz_1e21_V_per_m2": -0.88, "asymmetry": 0.08, "isotope": "17O", "quadrupole_coupling_size_MHz": 0.547, "highest_NQR_line_MHz": 0.164}}}, "structure": {"cell": {"a": 6.004, "c": 8.502}, "sites": [["Mn", "4c", 0.2521, 0.2521, 0.375], ["Fe", "4a", 0, 0.251, 0], ["Cr", "4b", 0.5, 0.2491, 0], ["O", "8d", 0.0249, 0.2532, 0.7606], ["O", "8d", 0.2538, 0.4741, 0.9847]], "relaxed_in": "r²SCAN+U (U = 1.7 eV on Mn, 2.5 eV on Fe and 1 eV on Cr)", "starting_structure": "a calculated one from the Open Quantum Materials Database"}, "ground_state": {"method": "r²SCAN+U", "program": "dft", "energy_above_hull_meV_per_atom": 0, "magnetic_order": "ferrimagnetic"}, "notes_on_the_results": {"notes": ["By Löwdin's projections, Mn's d orbitals hold 5.23 electrons, and dxy + dx²−y² − (dxz + dyz)/2 − dz² is 0.00, with z along the axis of Vzz. These counts move charge from anions to cations, so they compare only between sites with like neighbours, and to about 0.03 electron. A positive imbalance makes Vzz more positive, but uneven p orbitals, which aren't counted, often outweigh it.", "Where the asymmetry is near 1, Vzz's sign and axis say little."]}, "run_times": {"this_property": ["r²SCAN+U single point with electric field gradients (28 atoms, 108 k-points, spin-polarised): 48 s on 16 vCPUs (AMD EPYC).", "r²SCAN+U single point (28 atoms, 108 k-points, spin-polarised): 57 s on 16 vCPUs (AMD EPYC).", "Together these used 28 vCPU-minutes."]}}